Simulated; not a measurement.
{"formula": "MgFeF5", "space_group": "P2_1/c", "property": "band gap and magnetic moments under pressure", "method": {"name": "r²SCAN+U (U = 2.5 eV on Fe), from cells of slightly less and more volume with the shape and atoms relaxed, at 0 K", "program": "dft", "known_error": "In our tests of r²SCAN on nine mostly stiff crystals without moments, the gap's dE/d ln V was on average 1.0 eV from the measured one and its dE/dP 7 meV per GPa, though a soft crystal's error per GPa can be many times that, and those tests say nothing of a magnet's slopes."}, "notes": ["The remaining notes are on the crystal's structure and ground state.", "In our tests on five chlorides and bromides, the gap in r²SCAN with a U was up to 1.5 eV too narrow. We have tested no fluoride, whose gap may be several eV too narrow.", "r²SCAN+U can choose the wrong magnetic order, or give one to a crystal that really has none."], "caution": "Some of these results are doubtful; see the notes after them.", "values": {"gap_slope_with_pressure_meV_per_GPa": -12.8, "gap_slope_with_log_volume_eV": 0.78, "least_direct_gap_slope_with_log_volume_eV": 0.56, "log_moment_slope_with_log_volume": 0.0, "hydrostatic_bulk_modulus_GPa": 61.3}, "structure": {"cell": {"a": 5.053, "b": 9.605, "c": 7.423, "beta": 109.14}, "sites": [["Mg", "4e", 0.0217, 0.0136, 0.2222], ["Fe", "4e", 0.3953, 0.2388, 0.6238], ["F", "4e", 0.0915, 0.1138, 0.6109], ["F", "4e", 0.1425, 0.1075, 1.0093], ["F", "4e", 0.291, 0.6415, 0.3376], ["F", "4e", 0.3298, 0.1797, 0.3563], ["F", "4e", 0.3649, 0.5911, 0.7709]], "relaxed_in": "r²SCAN+U (U = 2.5 eV on Fe)", "starting_structure": "a calculated one from the Materials Project"}, "ground_state": {"method": "r²SCAN+U", "program": "dft", "energy_above_hull_meV_per_atom": 59, "band_gap_eV": 3.81, "magnetic_order": "antiferromagnetic"}, "notes_on_the_results": {"notes": ["With 2% less and more volume (steps of 0.02 in ln V), and the shape and atoms relaxed, in the same magnetic order, the pressure changes by +1.26 and −1.19 GPa, which is a bulk modulus of 61.3 GPa. Each 1% of volume changes a by 0.49%, b by 0.13% and c by 0.33%, and the angles too.", "The r²SCAN+U gap changes by −13 meV when squeezed and by +18 meV when stretched, so dE/d ln V is 0.78 eV and dE/dP is −12.8 meV per GPa.", "The least direct gap changes by −9 meV when squeezed and by +13 meV when stretched, so its dE/d ln V is 0.56 eV and its dE/dP is −9.2 meV per GPa.", "The integral of the spin density's size, which is 0.70 μB per atom, changes by −0.01% when squeezed and by −0.01% when stretched, so d ln m/d ln V is 0.00.", "A slope of under 1 eV in the volume is within the method's error, so even its sign is unsure."]}, "run_times": {"this_property": ["r²SCAN+U relaxation in a fixed cell, 9 runs (28 atoms, 108 k-points, spin-polarised): from 57 s (3 steps) to 3.4 min (4 steps) on 16 vCPUs, summing to 20 min.", "r²SCAN+U single point with band energies, 3 runs (28 atoms, 108 k-points, bands at 79 k-points, spin-polarised): 84 s to 1.7 min each on 16 vCPUs (Intel Xeon), summing to 4.5 min.", "Together these used 6.5 vCPU-hours."]}}